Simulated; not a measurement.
{"formula": "Hf2CuZn6", "space_group": "P-3m1", "property": "relaxed structure and formation energy", "method": {"name": "r²SCAN", "program": "dft", "known_error": "On alloys and other crystals with few anions or none in our tests, it missed measured formation enthalpies by 0.05 eV per atom and volumes by 1.5% on average. Its competing phases and elements may have used any of our builds. Put on one zero, their energies agreed within 0.13 meV per atom in nine of ten, but about one magnetic run in fifty ended in another state."}, "notes": ["A learned potential took the relaxation's first steps, and DFT finished it. No distortion of lower symmetry was looked for, except any that an order of spins or orbitals brings, so the crystal may be unstable against one.", "The values with spin–orbit coupling rest on a further run, with no atom moved. All the others leave it out.", "The hull is built from a list of measured and predicted phases of these elements, in the same method. Most of those were relaxed by a learned potential and then loosely by DFT, which in a few left the potential's cell as it was.", "In our tests the cohesive energies of 22 transition metals missed by 0.4 eV per atom on average, and a compound carries its elements' errors in proportion.", "The states at the Fermi level are averaged over about 0.1 eV.", "The formation energy is relative to hcp Hf, fcc Cu and hcp Zn.", "Our list of phases has no other structure of this formula, so none was compared."], "values": {"formation_energy_eV_per_atom": -0.175, "energy_above_hull_meV_per_atom": 61, "cohesive_energy_eV_per_atom": 3.0, "band_gap_eV": 0.0, "states_at_fermi_level_per_eV_per_atom": 0.58, "unenhanced_sommerfeld_coefficient_mJ_per_K2_per_mol_of_atoms": 1.37, "density_g_per_cm3": 9.76, "volume_Å3_per_atom": 15.37, "magnetic_order": "none", "formation_energy_with_spin_orbit_eV_per_atom": -0.174, "band_gap_with_spin_orbit_eV": 0.0, "states_at_fermi_level_with_spin_orbit_per_eV_per_atom": 0.57, "dimensions_of_bonding": 3, "is_polar": false, "nearest_neighbours_Å": {"Cu–Zn": 2.44, "Hf–Zn": 2.9}, "neighbours": {"Hf": "12 Zn (6 at 2.90, 3 at 2.92 and 3 at 3.40 Å), 3 Cu at 3.17 Å and 3 Hf at 3.39 Å", "Cu": "6 Zn at 2.44 Å and 6 Hf at 3.17 Å [icosahedron]", "Zn": "1 Cu at 2.44 Å, 6 Zn (4 at 2.54 and 2 at 2.81 Å) and 4 Hf (2 at 2.90, 1 at 2.92 and 1 at 3.40 Å)"}, "lowest_mixture_of_other_formulas": [{"formula": "Hf6Cu7Zn16", "space_group": "Fm-3m", "share_of_atoms": 0.46, "formation_energy_eV_per_atom": -0.238, "structure_is_from": "the Materials Project"}, {"formula": "Hf6Zn23", "space_group": "Fm-3m", "share_of_atoms": 0.418, "formation_energy_eV_per_atom": -0.219, "structure_is_from": "Alexandria"}, {"formula": "HfZn2", "space_group": "Fd-3m", "share_of_atoms": 0.121, "formation_energy_eV_per_atom": -0.288, "structure_is_from": "the Materials Project"}], "energy_above_that_mixture_meV_per_atom": 61}, "structure": {"cell": {"a": 5.346, "c": 5.591}, "sites": [["Hf", "2d", "1/3", "2/3", 0.1255], ["Cu", "1a", 0, 0, 0], ["Zn", "6i", 0.1749, 0.8251, 0.6746]], "relaxed_in": "r²SCAN", "before_relaxation": {"source": "a calculated one from the Alexandria database", "space_group": "P-3m1", "cell": {"a": 5.385, "c": 5.711}, "sites": [["Hf", "2d", "1/3", "2/3", 0.121], ["Cu", "1a", 0, 0, 0], ["Zn", "6i", 0.1742, 0.8258, 0.6754]]}}, "notes_on_the_results": {"notes": ["No lower state came from starting with parallel or opposed spins. The first, coarse run had moments, which died in the relaxation."]}, "run_times": {"relaxation_and_ground_state": ["The learned potential PET-MAD, first guess at the structure, which DFT may not use (9 atoms): 18 s on 4 vCPUs (AMD EPYC).", "r²SCAN single point, 8 runs (9 atoms): from 11 s (336 k-points, light settings) to 28 s (336 k-points, spin-polarised, light settings) on 4 vCPUs (Intel Xeon), summing to 2.6 min.", "r²SCAN single point, 4 runs (18 atoms, spin-polarised, light settings): from 17 s (192 k-points) to 31 s (168 k-points) on 16 vCPUs, summing to 90 s.", "r²SCAN relaxation, 3 runs (9 atoms): from 23 s (900 k-points, 5 steps) to 28 s (336 k-points, spin-polarised, 6 steps) on 16 vCPUs (Intel Xeon), summing to 75 s.", "r²SCAN single point with band energies (9 atoms, 448 k-points, bands at 162 k-points): 12 s on 16 vCPUs (Intel Xeon).", "r²SCAN single point with density of states (9 atoms, 144 k-points, 1,152-point k-mesh for the density of states): 21 s on 4 vCPUs (Intel Xeon).", "r²SCAN+SOC single point with density of states (9 atoms, 144 k-points, 1,152-point k-mesh for the density of states): 28 s on 16 vCPUs (Intel Xeon).", "Together these used 68 vCPU-minutes."]}}